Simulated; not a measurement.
{"formula": "K3ErV2O8", "space_group": "P-3m1", "property": "Raman spectrum", "method": {"name": "harmonic modes at Γ, from force constants, Born charges and Raman tensors by perturbation theory in r²SCAN, with Placzek's formula for a powder's areas at 532 nm and 300 K, off resonance", "program": "Our DFT code, with our own scripts for the modes, their symmetries and their areas", "known_error": "In our tests on 40 insulators, half of 110 measured Raman lines were met within 1.4%, and nine in ten within 7%; the line of largest area was the one that is measured strongest in 8 of 10 crystals (whose spectra we took from memory), and no efficiency was set against a measured one."}, "notes": ["Strongest means of largest area. Widths aren't calculated, and a narrow line may stand taller.", "Only a few kinds of bond are examined in naming a mode's motion, so it may also stretch others.", "Our tests of these vibrations against measurement had no crystal with a partly filled 4f shell in the core.", "The remaining notes are on the crystal's structure and ground state.", "Er is calculated as trivalent, with its 4f electrons held in the core, so their moment and levels are left out. Its PAW file is pslibrary's, regenerated with an added f projector that was set by agreement with VASP.", "The gap in r²SCAN is usually too narrow, but the 4f levels that are left out, above all Pr's and Tb's, can really lie inside a wide gap, and make the real one narrower still."], "caution": "Some of these results are doubtful; see the notes after them.", "structure": {"cell": {"a": 5.888, "c": 7.501}, "sites": [["K", "1a", 0, 0, 0], ["K", "2d", "1/3", "2/3", 0.3181], ["Er", "1b", 0, 0, 0.5], ["V", "2d", "1/3", "2/3", 0.759], ["O", "2d", "1/3", "2/3", 0.9782], ["O", "6i", 0.1743, 0.8257, 0.6769]], "relaxed_in": "r²SCAN", "starting_structure": "a calculated one from the Open Quantum Materials Database"}, "values": {"lines_allowed_by_symmetry": 11, "strongest_line_cm-1": 911, "strongest_line_percent_of_area": 28, "strongest_line_efficiency_1e-9_per_cm_per_sr": 150, "total_efficiency_1e-9_per_cm_per_sr": 520, "lines": [{"frequency_cm-1": 40, "symmetry": "Eg", "area_percent_of_strongest": null, "kinetic_energy_and_motion": "O 82%; turns VO₄ groups"}, {"frequency_cm-1": 128, "symmetry": "Eg", "area_percent_of_strongest": 15, "kinetic_energy_and_motion": "K 85%"}, {"frequency_cm-1": 129, "symmetry": "A1g", "area_percent_of_strongest": 13, "kinetic_energy_and_motion": "K 81%"}, {"frequency_cm-1": 166, "symmetry": "Eg", "area_percent_of_strongest": 13, "kinetic_energy_and_motion": "O 69%, V 24%; shifts VO₄ groups"}, {"frequency_cm-1": 219, "symmetry": "A1g", "area_percent_of_strongest": 17, "kinetic_energy_and_motion": "O 43%, V 40%, K 16%; shifts VO₄ groups"}, {"frequency_cm-1": 338, "symmetry": "Eg", "area_percent_of_strongest": 61, "kinetic_energy_and_motion": "O 100%; bends VO₄ groups"}, {"frequency_cm-1": 380, "symmetry": "A1g", "area_percent_of_strongest": 9, "kinetic_energy_and_motion": "O 82%; bends VO₄ groups"}, {"frequency_cm-1": 391, "symmetry": "Eg", "area_percent_of_strongest": 11, "kinetic_energy_and_motion": "O 66%, V 33%; bends VO₄ groups"}, {"frequency_cm-1": 770, "symmetry": "Eg", "area_percent_of_strongest": 69, "kinetic_energy_and_motion": "O 69%, V 31%; stretches V–O antisymmetrically"}, {"frequency_cm-1": 911, "symmetry": "A1g", "area_percent_of_strongest": 100, "kinetic_energy_and_motion": "O 98%; stretches V–O symmetrically"}, {"frequency_cm-1": 967, "symmetry": "A1g", "area_percent_of_strongest": 49, "kinetic_energy_and_motion": "O 70%, V 30%; stretches V–O antisymmetrically"}], "optical_modes_by_where_symmetry_allows_them": {"Raman": "5A1g + 6Eg", "infrared": "6A2u + 7Eu", "neither Raman nor infrared": "A1u + A2g"}, "mean_electronic_permittivity": 3.16}, "ground_state": {"method": "r²SCAN", "program": "our DFT code", "energy_above_hull_meV_per_atom": 0, "magnetic_order_without_4f_moments": "none"}, "notes_on_the_results": {"notes": ["Its lines under 50 cm⁻¹ aren't counted among the strongest, in the shares or in the efficiencies. They lie close to the laser's own line, and their areas go nearly as the inverse square of an unsure frequency. As calculated, and in percent of the strongest line above 50 cm⁻¹, the area is 3 at 40 cm⁻¹.", "The line at 770 cm⁻¹ is 69% as strong as the strongest, so the calculation's error could make them change places.", "In the vibration at 911 cm⁻¹, with the largest move of an atom taken as 0.1 Å, the first-order changes of length include +0.03 to +0.10 Å for V–O (1.64 to 1.74 Å long, and changing most at 1.74), −0.10 Å for Er–O (2.22 Å long) and −0.05 to 0.00 Å for K–O (2.55 to 3.01 Å long, and changing most at 2.55).", "For the three strongest lines above 50 cm⁻¹, the sites with at least 15% of the kinetic energy are: O2 (92%) in the A1g line at 911 cm⁻¹; O2 (69%) and V (31%) in the Eg line at 770 cm⁻¹; O2 (90%) in the Eg line at 338 cm⁻¹. An element's sites are numbered in the structure's order.", "The polar mode at 32 cm⁻¹ is so soft that a small error in the forces would move it far.", "Its harmonic spectrum, by frozen waves, has a mode of 49i cm⁻¹ at A, so the crystal may distort at 0 K, and all of this is for the undistorted structure."]}, "run_times": {"this_property": ["Our DFT code, r²SCAN DFPT Γ-point phonons, permittivity and Born charges with their ground state (14 atoms, 48 k-points): 3.4 min on 16 vCPUs (AMD EPYC).", "Our DFT code, r²SCAN DFPT Raman tensors and χ⁽²⁾ with their ground state (14 atoms, 18 k-points, 4×4×4 k-mesh for the field's response in a reduced basis): 8.4 min on 16 vCPUs (Intel Xeon).", "Together these used 3.2 vCPU-hours."]}}